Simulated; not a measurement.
{"formula": "TlMnIBr2", "space_group": "P2_1/m", "property": "relaxed structure and formation energy", "method": {"name": "r²SCAN+U+rVV10 (U = 1.7 eV on Mn)", "program": "our DFT code", "known_error": "On oxides and halides with a U in our tests, it missed measured formation enthalpies by 0.03 eV per atom and volumes by 2% on average. Its competing phases and elements may have used any of our builds. Put on one zero, their energies agreed within 0.13 meV per atom in nine of ten, but about one magnetic run in fifty ended in another state."}, "notes": ["A learned potential took the relaxation's first steps, and DFT finished it. No distortion of lower symmetry was looked for, except any that an order of spins or orbitals brings, so the crystal may be unstable against one.", "The values with spin–orbit coupling rest on a further run, with no atom moved and the spins started along c. All the others leave it out. In our tests on six compounds, our DFT code and VASP differed by 0.01 eV per atom on average in the coupling's effect on the formation energy.", "The hull is built from a list of measured and predicted phases of these elements, in the same method. Most of those were relaxed by a learned potential and then loosely by DFT, which in a few left the potential's cell as it was.", "The energies of the metals with a U, and of O₂, F₂ and Cl₂, each have a shift that is fitted to measured formation enthalpies.", "A label such as Br1 counts that element's sites, in the structure's order.", "Our list of phases has no other structure of this formula, so none was compared.", "Its gap is called direct or indirect in the zone of the magnetic cell, which is twice as large as the crystal's primitive cell and folds its bands.", "In our tests on five chlorides and bromides, the gap in r²SCAN with a U was up to 1.5 eV too narrow.", "With spin–orbit coupling a gap in r²SCAN+U+rVV10 is usually too narrow, so it needn't be nearer the real one than the gap without.", "r²SCAN+U+rVV10 can choose the wrong magnetic order, or give one to a crystal that really has none."], "caution": "Some of these results are doubtful; see the notes after them.", "values": {"formation_energy_eV_per_atom": -0.976, "energy_above_hull_meV_per_atom": 70, "band_gap_eV": 3.19, "gap_is_direct": false, "least_direct_gap_eV": 3.23, "density_g_per_cm3": 5.41, "volume_Å3_per_atom": 33.51, "magnetic_order": "antiferromagnetic", "kind_of_order_is_decided_in_this_method": true, "net_moment_μB_per_formula_unit": 0.0, "formation_energy_with_spin_orbit_eV_per_atom": -0.935, "band_gap_with_spin_orbit_eV": 2.76, "dimensions_of_bonding": 3, "is_polar": false, "nearest_neighbours_Å": {"Mn–Br": 2.47, "Mn–I": 2.7, "Tl–Br": 3.38}, "neighbours": {"Tl": "4 Br (2 at 3.38, 1 at 3.43 and 1 at 3.55 Å) and 3 I (2 at 3.55 and 1 at 3.65 Å) [1 more I at 3.79 Å]", "Mn": "4 Br (1 at 2.47, 1 at 2.57 and 2 at 2.85 Å) and 1 I at 2.70 Å [MnBr₄I trigonal bipyramid]", "I": "1 Mn at 2.70 Å and 3 Tl (2 at 3.55 and 1 at 3.65 Å)", "Br1": "3 Mn (1 at 2.57 and 2 at 2.85 Å) and 1 Tl at 3.43 Å", "Br2": "1 Mn at 2.47 Å and 3 Tl (2 at 3.38 and 1 at 3.55 Å)"}, "lowest_mixture_of_other_formulas": [{"formula": "Tl4MnI6", "space_group": "P4/mnc", "share_of_atoms": 0.367, "formation_energy_eV_per_atom": -0.768, "structure_is_by_analogy": true}, {"formula": "TlMnBr3", "space_group": "Pnma", "share_of_atoms": 0.333, "formation_energy_eV_per_atom": -1.159, "structure_is_by_analogy": true}, {"formula": "MnBr2", "space_group": "P-3m1", "share_of_atoms": 0.3, "formation_energy_eV_per_atom": -1.259, "structure_is_from": "the Materials Project"}], "energy_above_that_mixture_meV_per_atom": 70}, "structure": {"cell": {"a": 8.03, "b": 5.661, "c": 7.437, "beta": 82.37}, "sites": [["Tl", "2e", 0.1045, 0.25, 0.3045], ["Mn", "2e", 0.461, 0.25, 0.8171], ["I", "2e", 0.126, 0.25, 0.8109], ["Br", "2e", 0.5263, 0.25, 0.1461], ["Br", "2e", 0.7072, 0.25, 0.5786]], "relaxed_in": "r²SCAN+U+rVV10 (U = 1.7 eV on Mn)", "before_relaxation": {"source": "a calculated one from the Alexandria database", "space_group": "P2_1/m", "cell": {"a": 8.224, "b": 5.718, "c": 9.306, "beta": 105.92}, "sites": [["Tl", "2e", 0.2099, 0.25, 0.3749], ["Mn", "2e", 0.423, 0.25, 0.8437], ["I", "2e", 0.0894, 0.25, 0.7094], ["Br", "2e", 0.5445, 0.25, 0.1251], ["Br", "2e", 0.5814, 0.25, 0.6515]]}}, "notes_on_the_results": {"notes": ["The crystal's relaxation moved far from the starting structure.", "Through its 3 I and 4 Br, Tl shares edges with 6 Tl and 3 Mn, and corners with 3 Mn. Through its 1 I and 4 Br, Mn shares edges with 3 Tl and 2 Mn, and corners with 3 Tl and 2 Mn (Mn–Br–Mn 168°).", "The formation energy is relative to hcp Tl, Mn's fitted energy, solid I₂ and solid Br₂.", "In rougher runs, whose k-points may differ, another magnetic order lies only 0.2 meV per Mn above the one that is given, and has a gap in r²SCAN+U+rVV10 that is about 0.4 eV wider.", "Occupations of the d shells' natural orbitals, out of 1 for each spin, with U = 1.7 eV on Mn: Mn, majority 1.00 × 4, 0.99 and minority 0.10, 0.07, 0.06, 0.03, 0.02."]}, "run_times": {"relaxation_and_ground_state": ["The learned potential PET-OMat, first guess at the structure, which DFT may not use (10 atoms): 7 s on 4 vCPUs (Intel Xeon).", "Our DFT code, r²SCAN+U+rVV10 single point, 6 runs (10 atoms, 24 k-points, spin-polarised): from 16 s (light settings) to 23 s on 4 vCPUs (Intel Xeon), summing to 2.0 min.", "Our DFT code, r²SCAN+U+rVV10 single point, 17 runs (spin-polarised, light settings): from 5 s (20 atoms, 12 k-points) to 20 s (20 atoms, 24 k-points) on 16 vCPUs, summing to 2.9 min.", "Our DFT code, r²SCAN+U+rVV10 relaxation, 5 runs (spin-polarised): from 15 s (10 atoms, 32 k-points, 2 steps) to 1.8 min (20 atoms, 60 k-points, 4 steps) on 16 vCPUs (Intel Xeon), summing to 3.3 min.", "Our DFT code, r²SCAN+U+rVV10 single point with band energies, 5 runs (20 atoms, spin-polarised): from 26 s (12 k-points, bands at 13 k-points) to 1.7 min (60 k-points, bands at 96 k-points) on 16 vCPUs (Intel Xeon), summing to 5.4 min.", "Our DFT code, r²SCAN+U+rVV10+SOC single point with band energies, 2 runs (20 atoms, 12 k-points): 60 s (bands at 13 k-points) and 1.9 min (with a search for the band edges over many further k-points) on 16 vCPUs (Intel Xeon).", "Together these used 4.0 vCPU-hours."]}}